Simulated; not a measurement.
{"material": "amorphous Si₅₅Zr₂₅Ti₂₀ oxide", "nominal_atomic_percent": {"O": 66.67, "Si": 18.33, "Ti": 6.67, "Zr": 8.33}, "how_its_cells_were_made": "The learned potential PET-MAD-S 1.6 cooled 6 melts of about 100 atoms (starting temperature 3800 to 4300 K) at 84 to 94 K/ps, with its pressure corrected to DFT's, to 45% of their starting temperature, and then to 300 K in a few ps. VASP, in r²SCAN+rVV10 without spin, then relaxed each glass's atoms and volume at 0 K. Springs kept the hot anions from pairing. So fast a quench leaves more disorder than a real glass has, and the composition may really crystallise or unmix.", "cell": "Number 5 of 6. One cell's values scatter about the glass's.", "atoms_in_the_cell": {"O": 66, "Si": 18, "Ti": 6, "Zr": 9}, "structure": {"method": "A learned potential's quench, last relaxed in r²SCAN+rVV10 by our DFT code.", "cubic_cell_side_angstrom": 10.884, "positions_angstrom": {"O": [[3.9, 6.73, 5.15], [2.99, 5.79, 7.76], [2.33, 10.02, 0.46], [6.43, 0.5, 6.18], [6.28, 2.54, 2.69], [10.28, 3.69, 2.84], [6.64, 10.77, 3.08], [4.83, 10.34, 8.29], [8.21, 0.11, 9.51], [10.14, 5.3, 9.14], [2.91, 4.18, 5.73], [8.73, 9.64, 4.18], [9.18, 4.46, 5.99], [4.89, 8.54, 0.89], [0.36, 2.83, 5.36], [8.37, 2.77, 9.9], [0.68, 5.07, 6.76], [1.49, 3.89, 9.22], [9.21, 7.18, 7.41], [2.77, 2.9, 3.22], [10.29, 8.83, 5.97], [10.12, 9.42, 8.5], [3.71, 9.36, 3.83], [4.09, 3.59, 0.93], [3.84, 0.34, 5.6], [8.49, 6.15, 1.06], [5.45, 7.74, 8.0], [10.57, 8.59, 2.27], [7.67, 9.1, 7.57], [10.31, 2.83, 7.73], [5.98, 6.42, 2.66], [1.57, 4.1, 1.25], [8.91, 0.44, 7.02], [6.38, 4.82, 0.16], [7.11, 6.55, 6.17], [10.06, 4.07, 0.36], [9.04, 6.91, 3.97], [1.0, 7.44, 7.6], [7.5, 5.24, 8.32], [0.19, 6.09, 2.08], [5.95, 1.49, 9.6], [4.49, 1.95, 7.49], [0.67, 1.06, 10.07], [5.4, 4.77, 6.64], [2.26, 1.58, 1.14], [7.44, 7.17, 9.93], [8.37, 1.71, 4.78], [5.16, 2.44, 5.02], [1.17, 7.57, 4.25], [6.94, 4.44, 4.59], [4.64, 4.52, 3.71], [3.31, 8.42, 9.27], [10.87, 0.46, 3.28], [6.59, 8.4, 4.44], [4.76, 0.59, 1.57], [2.14, 5.43, 3.65], [1.58, 10.09, 5.17], [2.47, 7.56, 1.84], [7.39, 2.71, 7.02], [1.59, 6.54, 10.26], [7.35, 1.12, 0.85], [7.67, 8.49, 1.99], [4.33, 6.15, 0.03], [4.52, 4.03, 9.24], [3.27, 1.04, 9.68], [3.43, 8.84, 6.6]], "Si": [[2.73, 3.03, 1.59], [5.01, 1.26, 6.07], [2.08, 0.63, 10.71], [1.52, 6.77, 2.88], [10.48, 8.2, 7.47], [3.09, 4.19, 4.14], [6.24, 1.06, 2.01], [0.06, 4.48, 1.64], [7.49, 1.42, 10.14], [10.59, 3.81, 6.47], [5.87, 3.42, 3.96], [4.63, 0.97, 8.84], [7.35, 9.37, 3.35], [4.8, 4.57, 10.71], [7.82, 1.35, 6.25], [4.26, 8.83, 8.03], [3.14, 9.82, 5.28], [8.7, 10.2, 8.19]], "Ti": [[9.29, 7.32, 2.26], [3.99, 4.26, 7.48], [7.46, 4.49, 6.6], [2.97, 7.46, 10.78], [0.99, 5.58, 8.74], [7.21, 7.23, 8.17]], "Zr": [[8.36, 4.99, 10.23], [8.43, 7.99, 5.55], [10.13, 2.1, 3.95], [6.31, 7.02, 0.9], [0.03, 9.51, 4.05], [10.73, 2.83, 9.61], [5.72, 6.35, 4.62], [2.17, 6.42, 5.99], [3.77, 9.76, 1.89]]}}, "density": {"method": "The volume that VASP's r²SCAN+rVV10 gave after the learned potential's quench.", "known_error": "It was 4% from the measured density (root mean square) in 45 oxide glasses and dense films.", "g_per_cm3": 3.44}, "thermal_conductivity": {"method": "Calculated by the harmonic theory of Allen and Feldman, in r²SCAN+rVV10 without spin, by our plane-wave PAW DFT code. That relaxed the cell's atoms again at its volume, to 0.003 eV/Å, and found its force constants by perturbation theory, at 500 eV and Γ. They were interpolated to 4×4×4 wavevectors, with the long-ranged forces of the Born charges. A mode's diffusivity sums its couplings to the others by the heat flux, and we gave that sum's delta function a Gaussian's standard deviation of 1.3 meV, which is four spacings of the lower half of the modes. The modes have Bose–Einstein statistics, and the structure is frozen at every temperature. Anharmonicity, the long free paths of sound waves, any electrons' heat and a film's interfaces are left out.", "known_error": "It usually reads low, and it failed its check on films. For about 55 bulk oxide glasses at room temperature, it gave a median 0.8 of the measured value, and 0.65 to 1.1 for eight in ten. About a quarter of those were measured as diffusivities, which we multiplied by our own heat capacities. For 19 oxide and nitride films the median was 0.8 too, but that range was 0.5 to 1.6, and it predicted the changes between one laboratory's films no better than assuming none. In–Zn and In–Ga–Zn oxides read 0.45 to 0.75, and no oxide of Hf or Zr could be checked. Other temperatures are nearly unchecked, and the cold values can be much lower still, as Si₃N₄'s was at 100 K.", "at_300_k_w_per_m_k": 0.811, "along_x_y_and_z_at_300_k_w_per_m_k": [0.756, 0.804, 0.874], "by_temperature_w_per_m_k": {"100 K": 0.403, "150 K": 0.559, "200 K": 0.67, "250 K": 0.751, "300 K": 0.811, "400 K": 0.894, "500 K": 0.945, "600 K": 0.978}}, "dielectric_response": {"method": "Perturbation theory in r²SCAN+rVV10 by our DFT code, on a shifted 2×2×2 mesh, with the ions' part from the harmonic modes at Γ. One soft mode can dominate that part in a cell.", "known_error": "These weren't themselves checked against measurements. In 356 oxide cells both constants were a median 2% above those of a method in VASP, whose static constant erred by about 25% against measured oxides. That one was 1.6 to 1.8 times too high for five of nine films with much La or Zr, and only 0.4 to 0.6 of the four highest measured constants, those of Nb₂O₅, SrTa₂O₆, LaLuO₃ and a bismuth borate.", "electronic_dielectric_constant": 3.27, "static_dielectric_constant": 10.3, "mean_born_charges_e": {"O": -2.03, "Si": 3.57, "Ti": 4.45, "Zr": 4.78}}, "run_times": ["r²SCAN+rVV10 relaxation, perturbation theory with a field and Allen–Feldman sums in our DFT code (99 atoms): 495 s on 16 vCPUs (AMD EPYC)."]}